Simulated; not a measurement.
{"formula": "Y2TaC2", "space_group": "C2/c", "property": "optical response and colour of a metal", "method": {"name": "r²SCAN", "program": "dft", "known_error": "In our tests on 21 metals, its reflectance near 633 nm missed the measured one by 4 percentage points in the median, but by 19 to 28 in copper, TiN and AuAl₂, and in an earlier test by 38 in VN."}, "notes": ["The spectrum is that of independent particles, without local fields or spin–orbit coupling. The free electrons' damping isn't calculated, but taken as 0.1 eV. The transitions between bands are smeared by 0.1 eV, and their lifetimes, which would smooth peaks and dips, are left out.", "A reflectance is a flat surface's at normal incidence, and the colour is that of its mirror reflection in daylight. They and ε are means over polarisations. The film is free-standing and has that mean ε, and the sunlight is AM1.5G. The sphere is far smaller than the wavelength, and a value for a range is a mean over photon energy.", "The lowest plasmon is taken as the first energy at which ε₁ rises through zero with an ε₂ under 2, or under 5 if that zero is sharp. The strongest peak of energy loss can lie far higher. Over 8 eV ε₁ often grazes zero, so the plasmon can be many eV wide, and another zero could have counted. Its energy hasn't been tested against measurement."], "values": {"unscreened_plasma_energy_of_free_electrons_eV": 2.45, "least_unscreened_plasma_energy_over_polarisations_eV": 2.21, "polarisation_of_plasmon_and_onset": "in the direction in which the crystal conducts best", "lowest_plasmon_eV": 15.52, "interband_onset_eV": null, "reflectance_percent": {"450 nm": 34, "550 nm": 33, "633 nm": 36, "650 nm": 38}, "permittivity_at_633_nm": {"ε1": 2.8, "ε2": 8.9}, "interband_ε2": {"0.5 eV": 28, "0.75 eV": 30, "1 eV": 24, "1.25 eV": 17, "1.5 eV": 13, "2 eV": 8.7, "3 eV": 8.8, "5 eV": 7.9}, "colour_CIELAB": {"L*": 65, "a*": 2, "b*": 0, "C*": 3}, "sunlight_absorbed_by_an_opaque_piece_percent": 57, "daylight_through_a_10_nm_film_percent": 46, "width_of_hyperbolic_range_eV": 0.0, "absorption_of_a_small_sphere_in_water_um2_per_um3": {"400 to 700 nm": 17, "700 to 1350 nm": 8.7}, "mean_interband_ε2_from_800_to_2500_nm": 22}, "structure": {"cell": {"a": 5.883, "b": 10.563, "c": 5.83, "beta": 107.11}, "sites": [["Y", "4e", 0, 0.0829, 0.25], ["Y", "4e", 0, 0.7595, 0.25], ["Ta", "4e", 0, 0.4504, 0.25], ["C", "8f", 0.2181, 0.4251, 0.9977]], "relaxed_in": "r²SCAN", "starting_structure": "a guess, made by putting other elements into another crystal's structure, and relaxing or resizing it with learned potentials"}, "ground_state": {"method": "r²SCAN", "program": "dft", "energy_above_hull_meV_per_atom": 0, "magnetic_order": "none"}, "notes_on_the_results": {"notes": ["The free electrons' plasma energy is 2.45 eV (2.8 at 36° from a, 2.3 along b and 2.2 at 19° from c). The plasmon is given for light polarised in the direction in which the crystal conducts best. That polarisation's ε₁ first rises through zero at 0.62 eV, but with an ε₂ of 31 that is too damped to count as a plasmon. The lowest zero that is sharp, or has little loss, is the plasmon at 15.52 eV.", "For light polarised in the direction in which the crystal conducts best, the ε₂ of the transitions between bands is already over 1 at 0.3 eV, the lowest energy that is looked at, so no onset is given. A clear window, in which it stays under 1 just above the plasmon, is looked for only where the plasmon lies under 5 eV.", "At 633 nm, by axis, ε is −0.15 + 8.8i at 45° from a, 3.2 + 8.6i along b and 5.2 + 9.3i at 28° from c. Depending on the polarisation, the reflectance runs from 34 to 40%, a contrast of 6 points.", "The absorption of a small sphere of it in water has no strong, clear peak between 0.5 and 5 eV, but rises to 43 μm² per μm³ by 5 eV. The sphere's plasmon needs ε₁ near −3.5 and a small ε₂.", "From 6.23 eV to 7.65 eV, ε₁ is negative for one polarisation and positive for another, and that is the widest of several such stretches. But to count as hyperbolic it has to be larger in size than ε₂ in both, and no such range is 0.05 eV wide. Within that stretch it comes nearest at 6.72 eV, where ε is −0.79 + 6.2i perpendicular to the ab plane and 1.2 + 6.0i along b.", "The remaining notes are on the crystal's structure and ground state.", "The crystal's relaxation began in space group P-1 with 10 atoms in the primitive cell, and ended within 0.03 Å of the higher symmetry of space group C2/c."]}, "run_times": {"this_property": ["r²SCAN single point with independent-particle optics (10 atoms, 392 k-points, 126 bands, k·p interpolation between the k-points): 64 s on 16 vCPUs (AMD EPYC)."]}}